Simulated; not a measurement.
{"material": "amorphous SiO₂/largely crystalline HfO₂ with an oxide layer of 75% La and 25% Ac", "family": "dipole layers between amorphous silica and largely crystalline hafnia", "design": {"dopant": "Ac", "codopant": "La", "share": 75}, "added_cations_1e14_per_cm2": {"Ac": 1.81, "La": 5.44}, "method": "Learned potentials made this structure. NEP89 quenched the two films, and PET-MAD relaxed them, and then, with every mass set to 25 u, melted the middle of the stack at 5000 K, held it at 3200 K for 4.5 ps, cooled it to 1400 K in 9 ps and then to 100 K, and relaxed it. r²SCAN at 500 eV (PAW, Γ point, dipole correction) then relaxed it for up to 12 steps, towards 0.12 eV/Å. Atoms tagged 0 stayed where the potentials put them, and those tagged 2 moved as one body. The undoped stacks' and crystalline oxides' values were calculated beforehand in the DFT code, with the same PAW files. A threshold shift is the vacuum step of a blank, which is the same stack with a layer of HfO₂, less this stack's.", "check_against_measurements": "This method missed its check: for six elements, differences between mean shifts were 0.32 V off, where 0.25 was allowed and predicting no change gives 0.44. That supports a large change's direction, and not its size. The other quantities are unchecked. No measured shift was compared for Ac.", "limits": "There is no silicon channel, gate metal or fixed charge, and the layer was put at the interface by hand. The potentials have no explicit long-range electrostatics. PET-MAD's energies favour large dipoles more than r²SCAN's do, so it probably exaggerates differences between layers. The slab's free faces can set its gap. The melt's height is fixed by an assumed volume for each oxide, which the added thickness mostly repeats.", "note": "This is one small glass. Its step scatters from glass to glass by 0.6 to 1.2 V, depending on the layer, so only the mean of many is a prediction. A state's shares are as the DFT code divides it among the atoms, and another division would give other shares.", "zero_of_the_shifts": "The blank only adds HfO₂ to HfO₂, which should shift nothing, yet its vacuum step lies 0.26 ± 0.05 V from that of the stack with no layer, for an unknown cause. So the zero of these shifts is unsure by about that much, and those from the blank were mostly more negative than the measured ones.", "threshold_shift_of_all_cells_V": {"mean": -0.598, "standard_error": 0.068, "cells": 128, "mean_from_the_stack_with_no_layer": -0.333}, "r2SCAN": {"vacuum_step_hafnia_less_silica_eV": -1.39, "slab_gap_eV": 3.664, "highest_filled_state_shares": {"Si": 0.0, "O": 0.94, "Hf": 0.02, "La": 0.04, "Ac": 0.0}, "lowest_empty_state_shares": {"Si": 0.0, "O": 0.37, "Hf": 0.63, "La": 0.0, "Ac": 0.0}, "threshold_shift_V": -0.462, "largest_force_left_eV_per_angstrom": 1.321, "dopants": {"Ac": {"effective_coordination_number": 5.85, "oxygen_bond_angstrom": 2.516, "share_of_its_oxygens_on_Si": 0.3, "share_of_its_oxygens_on_Hf": 0.5}, "La": {"effective_coordination_number": 5.12, "oxygen_bond_angstrom": 2.416, "share_of_its_oxygens_on_Si": 0.46, "share_of_its_oxygens_on_Hf": 0.46}}, "Si_O_Si_bridges": 42, "oxygens_on_one_Si": 12, "O_O_bonds": 0}, "structure_from_the_learned_potentials": {"cell_angstrom": [10.5, 10.5, 30.0], "elements": "Si Si Si O O O O O Si O O O O O O O O O Si O Si O O O Si O O O O O Si O Si O O Si Si O Si Si Si O O O Si O O O Si O O Si O Si Si O O O O O O O O Si O O O Si Si O Si Si Hf O O Hf Hf O Hf O O O O O O Hf O Hf O Hf Hf O O Hf Hf O O O O Hf O O Hf O O O O Hf Hf Hf O Hf O O O O O Hf O O O O O Hf O Hf Hf O Hf O O O Hf O Hf O O O O O Hf O O O O La La O O La O O Ac O O La O O La O O O Ac La", "tags": "10100011001001011011010010101011010110001111011001101101000110010101100012212221222112122222121212221112112111221111212111212122111122222121112111111111111111111111", "positions_angstrom": [[4.865, 7.896, 11.726], [5.356, 6.507, 6.109], [5.588, 1.482, 9.427], [4.18, 5.397, 5.948], [1.628, 4.806, 5.876], [1.114, 8.47, 8.043], [4.687, 2.116, 10.662], [3.014, 1.946, 14.513], [8.049, 5.33, 6.321], [6.78, 2.412, 8.774], [6.763, 4.144, 20.23], [6.089, 2.103, 6.257], [2.906, 4.525, 8.172], [6.673, 9.232, 20.474], [0.042, 10.028, 6.244], [8.796, 2.955, 11.603], [5.655, 6.525, 12.252], [6.75, 5.894, 5.516], [3.114, 5.565, 9.4], [5.788, 9.086, 12.36], [1.043, 8.726, 6.451], [5.257, 7.997, 10.13], [2.514, 9.02, 5.892], [9.442, 9.755, 8.577], [0.755, 1.972, 9.59], [4.476, 9.098, 7.795], [3.384, 7.894, 12.276], [7.927, 3.803, 6.829], [3.83, 10.216, 16.476], [8.487, 1.21, 7.026], [8.186, 4.366, 11.237], [2.355, 1.843, 9.488], [0.017, 8.71, 9.201], [0.636, 4.844, 12.497], [3.513, 2.834, 6.235], [4.986, 10.263, 17.546], [9.86, 4.999, 13.514], [0.571, 7.324, 5.79], [4.574, 1.642, 6.608], [4.758, 7.742, 8.629], [3.11, 1.897, 10.903], [0.256, 1.091, 10.889], [6.231, 0.133, 10.075], [6.537, 1.075, 12.504], [0.358, 5.767, 6.229], [0.42, 3.489, 10.017], [0.865, 9.153, 10.539], [5.62, 6.753, 7.692], [9.351, 6.058, 8.755], [1.849, 5.558, 10.404], [8.79, 5.052, 9.895], [4.083, 9.208, 6.214], [4.35, 5.166, 10.367], [1.304, 4.244, 11.158], [9.804, 0.37, 7.448], [9.704, 7.388, 9.583], [4.896, 7.964, 5.49], [0.142, 5.61, 7.85], [4.504, 1.344, 8.213], [8.243, 9.819, 11.844], [2.427, 3.171, 11.673], [0.369, 1.413, 8.153], [4.37, 0.25, 5.79], [5.232, 4.997, 11.73], [9.456, 5.36, 5.494], [0.685, 10.117, 13.071], [3.315, 7.041, 8.795], [1.169, 10.387, 11.563], [6.716, 10.242, 11.611], [8.207, 6.273, 7.641], [3.06, 4.377, 6.549], [7.349, 2.369, 7.238], [1.052, 5.424, 20.289], [9.963, 5.23, 24.454], [6.466, 8.037, 24.509], [6.191, 5.438, 16.882], [1.216, 9.188, 24.078], [9.965, 10.48, 24.455], [8.213, 3.937, 24.083], [1.528, 3.48, 19.776], [1.215, 7.718, 22.688], [1.213, 5.194, 22.496], [2.963, 5.23, 24.45], [6.519, 10.352, 17.051], [1.166, 1.09, 18.704], [2.965, 1.354, 22.98], [8.529, 5.321, 12.585], [8.216, 9.187, 24.083], [6.461, 2.787, 24.51], [6.464, 1.351, 22.985], [1.214, 3.938, 24.078], [8.212, 2.466, 22.696], [7.93, 6.068, 18.343], [2.965, 6.604, 22.98], [8.17, 5.653, 20.266], [4.723, 10.443, 22.497], [3.03, 0.86, 20.698], [2.965, 8.04, 24.505], [4.72, 5.194, 22.498], [4.715, 3.938, 24.08], [1.148, 6.19, 18.492], [2.985, 6.103, 20.768], [8.191, 0.01, 20.335], [8.215, 7.717, 22.694], [9.502, 1.092, 16.24], [1.377, 8.937, 16.037], [8.214, 5.191, 22.5], [8.533, 3.184, 16.013], [10.144, 2.6, 19.072], [1.283, 10.367, 20.33], [4.717, 7.718, 22.692], [9.962, 1.352, 22.982], [1.882, 8.783, 19.543], [10.037, 6.41, 14.297], [9.944, 6.592, 20.858], [6.406, 6.53, 20.894], [8.214, 10.442, 22.5], [6.382, 2.61, 19.12], [6.464, 5.228, 24.457], [5.022, 4.242, 15.803], [5.971, 7.024, 15.726], [8.688, 8.481, 15.864], [1.213, 10.443, 22.496], [2.932, 2.332, 18.96], [9.968, 8.039, 24.506], [5.013, 10.188, 20.416], [4.718, 9.188, 24.08], [1.212, 2.467, 22.689], [8.494, 10.065, 16.985], [8.241, 1.625, 19.008], [6.39, 1.22, 20.791], [9.082, 9.544, 18.815], [6.466, 6.601, 22.984], [4.715, 2.468, 22.69], [9.964, 6.603, 22.982], [6.465, 10.478, 24.459], [2.966, 10.48, 24.448], [9.649, 4.178, 20.135], [2.962, 2.79, 24.504], [4.834, 5.972, 18.363], [4.851, 5.377, 20.269], [10.012, 0.969, 20.824], [9.965, 2.789, 24.507], [10.007, 3.614, 17.403], [6.966, 3.392, 17.412], [5.285, 2.229, 14.026], [2.842, 7.709, 17.642], [7.492, 2.143, 14.723], [7.982, 5.176, 15.705], [2.893, 4.202, 15.251], [9.876, 3.674, 14.441], [2.181, 6.352, 15.684], [1.583, 7.86, 13.92], [6.587, 4.316, 11.188], [4.856, 1.072, 18.639], [1.704, 0.752, 15.918], [4.605, 4.223, 12.972], [4.455, 3.458, 19.612], [7.422, 7.245, 14.171], [2.651, 2.721, 17.117], [4.658, 9.124, 18.689], [2.72, 0.475, 11.619], [9.87, 6.436, 16.907], [8.938, 1.249, 13.006]]}, "structure_after_r2SCAN": {"cell_angstrom": [10.5, 10.5, 30.0], "elements": "Si Si Si O O O O O Si O O O O O O O O O Si O Si O O O Si O O O O O Si O Si O O Si Si O Si Si Si O O O Si O O O Si O O Si O Si Si O O O O O O O O Si O O O Si Si O Si Si Hf O O Hf Hf O Hf O O O O O O Hf O Hf O Hf Hf O O Hf Hf O O O O Hf O O Hf O O O O Hf Hf Hf O Hf O O O O O Hf O O O O O Hf O Hf Hf O Hf O O O Hf O Hf O O O O O Hf O O O O La La O O La O O Ac O O La O O La O O O Ac La", "tags": "10100011001001011011010010101011010110001111011001101101000110010101100012212221222112122222121212221112112111221111212111212122111122222121112111111111111111111111", "positions_angstrom": [[4.894, 7.884, 11.68], [5.356, 6.507, 6.109], [5.614, 1.455, 9.425], [4.18, 5.397, 5.948], [1.628, 4.806, 5.876], [1.114, 8.47, 8.043], [4.709, 2.078, 10.652], [2.886, 2.362, 14.156], [8.049, 5.33, 6.321], [6.78, 2.412, 8.774], [6.919, 4.656, 20.04], [6.089, 2.103, 6.257], [2.906, 4.525, 8.172], [6.722, 9.766, 20.002], [0.042, 10.028, 6.244], [8.887, 3.005, 11.602], [5.788, 6.565, 12.137], [6.75, 5.894, 5.516], [3.16, 5.567, 9.381], [5.655, 9.157, 12.353], [1.043, 8.726, 6.451], [5.29, 8.044, 10.098], [2.514, 9.02, 5.892], [9.442, 9.755, 8.577], [0.775, 2.028, 9.545], [4.476, 9.098, 7.795], [3.413, 7.732, 12.204], [7.927, 3.803, 6.829], [4.613, 11.338, 15.787], [8.487, 1.21, 7.026], [8.229, 4.385, 11.214], [2.37, 1.846, 9.442], [0.017, 8.71, 9.201], [0.711, 4.889, 12.405], [3.513, 2.834, 6.235], [5.386, 10.93, 17.105], [9.944, 5.194, 13.371], [0.571, 7.324, 5.79], [4.574, 1.642, 6.608], [4.758, 7.742, 8.629], [3.124, 1.911, 10.859], [0.225, 1.155, 10.82], [6.328, 0.148, 10.106], [6.587, 1.106, 12.526], [0.358, 5.767, 6.229], [0.447, 3.549, 9.928], [0.837, 9.187, 10.542], [5.62, 6.753, 7.692], [9.351, 6.058, 8.755], [1.893, 5.6, 10.353], [8.784, 5.021, 9.836], [4.083, 9.208, 6.214], [4.45, 5.184, 10.272], [1.343, 4.284, 11.07], [9.804, 0.37, 7.448], [9.707, 7.386, 9.592], [4.896, 7.964, 5.49], [0.142, 5.61, 7.85], [4.504, 1.344, 8.213], [8.148, 9.638, 12.109], [2.468, 3.221, 11.556], [0.369, 1.413, 8.153], [4.37, 0.25, 5.79], [5.308, 5.041, 11.653], [9.456, 5.36, 5.494], [0.628, 10.297, 13.021], [3.315, 7.041, 8.795], [1.12, 10.472, 11.504], [6.701, 10.249, 11.68], [8.207, 6.273, 7.641], [3.06, 4.377, 6.549], [7.349, 2.369, 7.238], [1.199, 5.916, 20.072], [10.12, 5.755, 24.162], [6.624, 8.562, 24.217], [6.371, 5.902, 16.572], [1.374, 9.713, 23.786], [10.122, 11.005, 24.163], [8.371, 4.463, 23.791], [1.703, 4.036, 19.428], [1.372, 8.243, 22.396], [1.371, 5.719, 22.204], [3.121, 5.756, 24.158], [7.0, 10.869, 16.952], [1.402, 1.559, 18.452], [3.122, 1.88, 22.688], [8.598, 5.442, 12.455], [8.374, 9.712, 23.791], [6.619, 3.313, 24.218], [6.621, 1.876, 22.693], [1.372, 4.463, 23.786], [8.37, 2.992, 22.404], [8.08, 6.47, 18.065], [3.123, 7.13, 22.688], [8.329, 6.168, 19.983], [4.881, 10.969, 22.205], [3.178, 1.593, 20.486], [3.123, 8.566, 24.213], [4.878, 5.72, 22.206], [4.873, 4.463, 23.788], [1.256, 6.913, 18.401], [3.159, 6.58, 20.481], [8.303, 0.498, 20.07], [8.373, 8.242, 22.402], [9.738, 1.325, 15.877], [2.173, 9.438, 15.912], [8.371, 5.716, 22.208], [8.578, 3.478, 15.877], [10.323, 3.048, 18.947], [1.579, 10.89, 20.112], [4.875, 8.244, 22.4], [10.12, 1.877, 22.691], [3.005, 9.533, 19.752], [10.172, 6.669, 14.007], [10.089, 7.122, 20.605], [6.584, 7.076, 20.608], [8.372, 10.967, 22.208], [6.523, 3.092, 18.966], [6.622, 5.753, 24.165], [5.088, 4.759, 15.619], [6.225, 7.467, 15.382], [9.1, 8.749, 15.692], [1.371, 10.969, 22.204], [3.12, 2.894, 18.647], [10.125, 8.565, 24.214], [4.971, 10.567, 19.986], [4.876, 9.713, 23.789], [1.37, 2.992, 22.397], [8.879, 10.323, 16.803], [8.409, 2.147, 18.834], [6.462, 1.66, 20.534], [9.481, 10.055, 18.704], [6.624, 7.127, 22.692], [4.873, 2.994, 22.398], [10.122, 7.128, 22.69], [6.623, 11.003, 24.167], [3.124, 11.006, 24.156], [9.839, 4.699, 19.902], [3.12, 3.316, 24.212], [5.048, 6.511, 18.121], [5.048, 5.879, 20.011], [10.194, 1.506, 20.57], [10.123, 3.315, 24.215], [10.1, 3.913, 17.213], [7.026, 3.819, 17.22], [5.316, 2.312, 14.04], [3.143, 8.007, 17.549], [7.559, 2.436, 14.592], [8.095, 5.443, 15.45], [3.036, 4.61, 14.806], [9.985, 3.948, 14.391], [2.12, 6.609, 15.647], [1.732, 8.205, 13.875], [6.635, 4.274, 11.18], [5.027, 1.578, 18.354], [1.918, 1.217, 15.73], [4.603, 4.327, 12.874], [4.621, 3.999, 19.328], [7.72, 7.63, 13.817], [2.833, 3.234, 16.799], [4.869, 9.683, 18.003], [2.693, 0.487, 11.559], [10.114, 6.523, 16.616], [8.974, 1.346, 13.079]]}, "run_times": ["melt and quench of 2 cells with the learned potential PET-MAD, 64 runs (164 atoms): 1,995 to 6,386 s each on 4 vCPUs (AMD EPYC, Intel Xeon).", "r²SCAN relaxation, 128 runs (164 atoms): 280 to 3,078 s each on 16 vCPUs (AMD EPYC, Intel Xeon).", "HSE06 single point, 4 runs (164 atoms): 790 to 1,304 s each on 16 vCPUs (AMD EPYC, Intel Xeon)."]}